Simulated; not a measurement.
{"formula": "CsBaTmCl6", "space_group": "P-31c", "property": "refractive index and optical absorption", "method": {"name": "r²SCAN+rVV10 by independent particles, moved to HSE06's gap, without excitons, local fields, phonons or spin–orbit coupling", "program": "our DFT code", "known_error": "We have no test with 4f electrons held in the core, and in our tests on 54 other crystals with direct gaps over 1.2 eV, it missed the refractive index measured below the gap by 3% on average."}, "notes": ["The 4f electrons of Tm are held in the core, so every transition from or to them is missing, and the real crystal can absorb light below these onsets.", "The onsets rest on HSE06's gap, which is too narrow in such halides, and leave out excitons, which lower a real edge and so take back part of that error. In our tests on five, that gap lay from 1.5 eV under the measured edge of absorption to 0.3 above it.", "The remaining notes are on the crystal's structure and ground state.", "Tm is calculated as trivalent, with its 4f electrons held in the core, so their moment and levels are left out. Its PAW file is pslibrary's, regenerated with an added f projector that was set by agreement with VASP.", "Tm's empty 4f level may really lie below the conduction band, and narrow the gap.", "The gap in r²SCAN+rVV10 is usually too narrow, unless a real 4f level lies inside it."], "structure": {"cell": {"a": 7.642, "c": 13.131}, "sites": [["Cs", "2b", 0, 0, 0], ["Ba", "2c", "1/3", "2/3", 0.25], ["Tm", "2d", "2/3", "1/3", 0.25], ["Cl", "12i", 0.0448, 0.4014, 0.6356]], "relaxed_in": "r²SCAN+rVV10", "starting_structure": "a calculated one from the Alexandria database"}, "values": {"refractive_index_at_long_wavelengths": 1.61, "electronic_permittivity": 2.6, "refractive_index_at_589_nm": 1.63, "refractive_index_at_589_nm_by_polarisation": {"across c": 1.64, "along c": 1.62}, "birefringence_at_long_wavelengths": 0.022, "birefringence_at_589_nm": 0.024, "abbe_number": 44, "onset_of_direct_absorption_at_1_per_μm_eV": 6.99, "onset_above_band_gap_eV": 0.17, "onset_of_direct_absorption_at_10_per_μm_eV": 7.15, "direct_absorption_at_589_nm_per_μm": 0, "efficiency_of_an_ideal_solar_cell_0.5_μm_thick_by_direct_absorption_percent": 0.0}, "ground_state": {"method": "r²SCAN+rVV10", "program": "our DFT code", "energy_above_hull_meV_per_atom": 89, "magnetic_order_without_4f_moments": "none"}, "notes_on_the_results": {"notes": ["Every transition is moved up by 0.82 eV, which makes the least direct gap 6.83 eV, as in HSE06. That is also its band gap, to within 0.02 eV.", "The transition across r²SCAN+rVV10's least direct gap, at Γ, is weak: its Kane energy 2|p|²/m is 0.32 eV, as a mean over polarisations (0.28 across c and 0.41 along c). That is summed over the 3 transitions within about 0.03 eV of the lowest. The first transition at that point whose mean Kane energy is 1 eV or more lies 0.06 eV higher.", "Some polarisation reaches 1 per μm at 6.91 eV, and at 7.04 eV all of them do, a spread of 0.13 eV. By axis, it is first reached at 7.04 eV across c and 6.91 eV along c.", "Up to 14 eV, the mean ε₂, smoothed by 0.1 eV, has peaks of 4.5 at 7.5 eV, 3.6 at 9.1 eV and 4.1 at 10.3 eV."]}, "run_times": {"this_property": ["Our DFT code, HSE06 single point with band energies (18 atoms, 12 k-points, bands at 2 k-points): 86 s on 16 vCPUs (AMD EPYC).", "Our DFT code, r²SCAN+rVV10 single point with independent-particle optics (18 atoms, 48 k-points, 214 bands, k·p interpolation between the k-points): 61 s on 4 vCPUs (AMD EPYC).", "Our DFT code, r²SCAN+rVV10 single point with independent-particle optics (18 atoms, 48 k-points, 1 k-point for the optics, 88 empty bands): 28 s on 4 vCPUs (AMD EPYC).", "Together these used 29 vCPU-minutes."]}}